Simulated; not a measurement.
{"formula": "Fe2O3", "space_group": "Cmcm", "property": "quasiparticle band gap", "method": {"name": "G₀W₀ from r²SCAN, without phonons or spin–orbit coupling, but for the values that name the coupling", "program": "VASP 6.6.1", "known_error": "In our tests on 16 magnetic insulators of 3d metals, G₀W₀ from r²SCAN missed the measured gap, mostly an optical one, by 0.35 eV on average and by 1.1 at worst, and was usually too narrow."}, "notes": ["The d orbitals of Fe are filled as in the ground state, but neither r²SCAN nor G₀W₀ has a U.", "The least direct gap is taken within one spin.", "VASP gives the quasiparticle levels, in the ground state's magnetic order, and our own scripts extrapolate them in k-points and basis and interpolate them between k-points.", "Coordinates of k are in the reciprocal axes of the conventional cell.", "The remaining notes are on the crystal's structure and ground state.", "r²SCAN+U can choose the wrong magnetic order, or give one to a crystal that really has none."], "values": {"band_gap_eV": 1.56, "gap_type": null, "valence_top_at": "near k = (0.25, 1, 0)", "conduction_bottom_at": "zone-boundary point k = (0, 1, 0)", "least_direct_gap_eV": 1.73, "least_direct_gap_at": "zone-boundary point k = (0, 1, 0)", "numerical_error_eV": 0.12, "band_gap_with_spin_orbit_eV": 1.56, "band_gap_in_r²SCAN_eV": 0.58, "distance_between_the_two_spins'_valence_tops_eV": 0.44, "distance_between_the_two_spins'_conduction_bottoms_eV": 0.0, "quasiparticle_weight_at_valence_top": 0.66, "quasiparticle_weight_at_conduction_bottom": 0.65}, "measured": ["Measured on Fe2O3 (α, corundum type, R-3c): band gap 2.1 eV.", "Measured on Fe2O3 (γ): band gap 2.25 eV.", "Measured on Fe2O3 (corundum, R-3c): smallest direct gap 2.58 eV (photoelectrochemical spectral response)."], "structure": {"cell": {"a": 2.816, "b": 9.438, "c": 7.19}, "sites": [["Fe", "4a", 0, 0, 0], ["Fe", "4c", 0, 0.2461, 0.25], ["O", "4c", 0, 0.8963, 0.25], ["O", "8f", 0, 0.3616, 0.5761]], "relaxed_in": "r²SCAN+U (U = 2.5 eV on Fe)", "starting_structure": "a calculated one from the Materials Project"}, "ground_state": {"method": "r²SCAN+U", "program": "our DFT code", "energy_above_hull_meV_per_atom": 176, "band_gap_eV": 1.56, "magnetic_order": "ferrimagnetic"}, "notes_on_the_results": {"notes": ["The valence top is in the spin of the positive moments, and the conduction bottom in the other.", "The valence top of the spin of the positive moments lies 0.44 eV above the other spin's, and the two spins' conduction bottoms are level. So either spin may have the conduction bottom, whichever is named here.", "By their charge within the atoms' spheres, at the nearest k-points that were calculated, the states at the top are 52% O p and 37% Fe d, and those at the bottom 80% Fe d. In these runs r²SCAN's own gap is 0.58 eV, and these two states lie 0.63 eV apart in it. The electrons' permittivity ε∞, in the RPA on r²SCAN's orbitals, is 10.3 on the finest mesh, and 11.6 on the one before. The quasiparticles' weights Z are 0.66 at the top and 0.65 at the bottom.", "Convergence: meshes of 6 and 32 k-points, with the screening and the empty bands cut off at 100 eV, put the two edge states 1.74 eV apart. Extrapolating the mesh changes that by 0.00 eV, and extrapolating the basis by −0.19 eV. These steps are numerical, and only their sum is G₀W₀'s gap. The basis's effect was found on a coarse mesh, with cutoffs of up to 400 eV, and carried to these states by a fit on their orbitals. The gap's numerical error is about ±0.12 eV, mostly from interpolating between the mesh's k-points.", "With spin–orbit coupling and the spins along c, the gap is 1.56 eV. The shifts are those of like states in PBEsol+U, at the edges' k-points and others near them in energy. They are found in a fixed potential, so any reordering of the d orbitals is left out. Self-consistent r²SCAN+U was tried first, but didn't finish, or didn't reach this state or find its like levels.", "The remaining notes are on the crystal's structure and ground state.", "The crystal lies 176 meV per atom above another structure of this formula, a measured one (COD 2101167) in space group R-3c.", "Its opposed Fe moments are equal, as in an antiferromagnet, and it counts as ferrimagnetic only because no symmetry relates their sites."]}, "run_times": {"this_property": ["Our DFT code, r²SCAN+U single point with band energies (10 atoms, 432 k-points, bands at 6 k-points, spin-polarised): 29 s on 4 vCPUs (Intel Xeon)."]}}